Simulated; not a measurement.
{"film": "amorphous Si₃N₄", "guest": "Mg", "charge": "0", "method": "Plane-wave PAW DFT in our DFT code, at Γ, in fixed periodic cells with one added atom of the guest. Many starts were proposed by a learned potential, and r²SCAN found every structure here, with a cutoff of 330 eV, coarse grids and a held total spin. Energies are single points at those structures, with a free spin and the program's search for lower electronic states, in r²SCAN, r²SCAN+rVV10 and PBEsol at 570 eV, and in HSE06 and DD-PBE0 at 510 eV. (The cutoffs are smooth, and the program's warnings quote their upper ends, 10% higher.) Another method may prefer another site, spin or path than r²SCAN's. DD-PBE0 is PBE0 with 1/ε∞ of exact exchange, here 0.24. A full shell with a wide gap was tested for a magnetic state only in r²SCAN. There is no spin–orbit coupling, and no thermal or zero-point term. A cell's highest filled and lowest empty Kohn–Sham levels are given where they lie at the guest, shifted for its images, which can put them outside the gap.", "cells": "The film is modelled by 6 periodic cells, with no surface, which were chosen from 32 for a low energy, a wide gap and few dangling bonds. First learned NEP potentials quenched them from the melt at a median rate of about 20 K/ps and a chosen density, with springs against gas molecules, and the learned PET-MAD-S 1.6 annealed those. r²SCAN, in an earlier build of our DFT code, then aged each by keeping whichever of over 100 local disturbances lowered it, and r²SCAN+rVV10 relaxed it to zero stress. This record uses 4 of them.", "check_against_measurements": "This film and charge haven't been checked. In the method's main check, which it missed, singly charged ions' barriers in SiO₂ and As₂Se₃ were about a quarter too low. Six looser comparisons were from 56% too low to 31% too high, and four disputed or doubtful measurements were missed by factors of 2 to 9.", "known_errors": "Cells' barriers scatter by a median 21% of their mean. A missed chain leaves a barrier too high, and a missed site too low. Searched twice as hard from another seed, 11 barriers under 2.8 eV moved by a mean of 7% (37% at worst). Higher ones are usually too high: 11 moved by a mean of 12% (39% at worst), mostly downwards. The RPA, at r²SCAN's structures, differed from 113 full shells' barriers by a mean of 4%, and VASP's r²SCAN from 14 barriers by 1%. In cells four times as large, 9 barriers at charge +1 moved by a mean of 1.4%, and 3 other saddles weren't found again. Real films have rarer and deeper traps, and other defects, than a few small cells do.", "film_alone": {"atoms_in_a_cell": {"N": 64, "Si": 48}, "density_g_per_cm3": 3.08, "r²SCAN_permittivity_at_Γ_as_a_median_of_three_cells": {"static": 8.44, "optical": 4.11}, "gap_at_Γ_eV": {"r²SCAN": 3.44, "r²SCAN+rVV10": 3.4, "PBEsol": 2.91, "HSE06": 4.31, "DD-PBE0": 4.98}, "flaws_summed_over_these_cells": {"N with 4 bonds": 14, "N with 2 bonds": 8, "Si with 5 bonds": 6}}, "definitions": "A cell's barrier is the highest top on the lowest chain of hops found that takes the guest from its lowest site to a site at least 10 Å away, and counts from the lowest site. The search, in r²SCAN, pulled the guest from the low sites in many directions, ran elastic bands between some of them, converged the saddles that mattered, and relaxed to both sides of each. The other methods were run only at the first site and r²SCAN's one or two highest tops, so they can miss their own highest. It's that atom's own barrier, with no field and no other defect. The charge is the whole cell's, and the barrier has no correction for its images. The film's strain energy is that of its atoms as they stand, with the guest taken away, over the untouched film. Its lasting change compares the last site with the first, each emptied and relaxed. Two of the film's atoms count as bonded up to 0.33 Å over their covalent radii's sum, unless both are Si, Ge, B or P and they share two or more N, O or C neighbours. A bond is listed as broken or made only if their distance also changes by over 0.5 Å, and a metal's contacts with metals, Si or Ge aren't listed.", "this_charge's_mean_energy_over_the_stablest_at_mid-gap_eV": {"r²SCAN": 0.0, "HSE06": 0.0}, "mean_barrier_eV": {"r²SCAN": 3.83, "r²SCAN+rVV10": 3.84, "PBEsol": 3.56, "HSE06": 3.79, "DD-PBE0": 3.8}, "methods_spread_percent_of_r²SCAN's": 7, "methods_agree_on_the_cells'_order": false, "rates": {"about": "log₁₀ of the rate a second of such a move, from each method's mean barrier, with an assumed prefactor of 10¹³ a second, no field, and the film and the charge unchanged. An error of 0.2 eV is 1.5 powers of ten at 400 °C.", "100 °C": {"r²SCAN": -38.7, "r²SCAN+rVV10": -38.9, "PBEsol": -35.1, "HSE06": -38.2, "DD-PBE0": -38.3, "r²SCAN's_slowest_and_fastest_cells": [-42.5, -36.0]}, "400 °C": {"r²SCAN": -15.7, "r²SCAN+rVV10": -15.7, "PBEsol": -13.7, "HSE06": -15.4, "DD-PBE0": -15.5, "r²SCAN's_slowest_and_fastest_cells": [-17.8, -14.2]}}, "by_cell": {"cell 1": {"search": "22 paths that a learned potential proposed, 838 pulls (263 of them drawing together atoms of the film that had lost a bond) and 16 bands met 215 sites and 97 converged saddles, in 27,258 force calls, of which the last 7,148 gained little or nothing. It had gone on from a lower site that was found after it first ended.", "barrier_eV": {"r²SCAN": 3.72, "r²SCAN+rVV10": 3.71, "PBEsol": 3.24, "HSE06": 3.62, "DD-PBE0": 3.64}, "r²SCAN": {"lowest_site": {"film's_bonds_changed": {"broken": {"Si–N": 6}, "made": {"Si–N": 5}}, "neighbours_Å": "N 2.03, N 2.06, N 2.08, N 2.17", "guest's_Bader_charge_e": 1.72, "cell's_moment_μB": 0, "highest_filled_level": {"over_the_film's_valence_edge_eV": 0.65, "share_on_the_guest": 0.01}, "lowest_empty_level": {"over_the_film's_valence_edge_eV": 3.06, "share_on_the_guest": 0.01}, "film's_strain_energy_eV": 3.85, "atoms_within_3.6_Å_of_the_guest_xyz": "N -1.19 -1.51 -0.67; N 1.56 0.03 -1.34; N 0.33 0.62 1.96; N -1.33 1.22 -1.20; Si -2.22 -0.40 -1.38; Si 1.58 -1.75 -1.35; Si 1.94 1.49 1.79; Si -2.53 1.79 -0.07; N -1.78 2.20 1.43; Si 1.01 -0.76 2.92; Si -1.09 1.31 2.72; Si 3.21 0.56 -0.75; N 1.45 -2.23 2.03; N 2.79 1.83 0.33; Si -1.06 -3.18 -0.55; N -3.43 0.31 -0.29; N -0.69 -1.59 3.00; Si -0.73 2.45 -2.34; Si 1.82 0.91 -2.87"}, "highest_top": {"distance_from_the_lowest_site_Å": 7.5, "film's_bonds_changed_since_then": {"broken": {"Si–N": 3}, "made": {"Si–N": 5}}, "neighbours_Å": "N 1.98, N 2.06, N 2.18, N 2.31, N 2.33, Si 2.33, N 2.60", "guest's_Bader_charge_e": 1.72, "cell's_moment_μB": 0, "film's_strain_energy_eV": 4.77, "atoms_within_3.6_Å_of_the_guest_xyz": "N -1.14 1.54 0.48; N 0.17 0.26 2.04; N -0.49 0.92 -1.92; N 1.01 -1.38 -1.55; N 0.46 -2.03 1.03; Si 1.79 -1.49 0.11; Si -1.96 1.20 -1.07; N 2.42 -0.14 0.95; Si -1.40 0.86 2.10; Si -0.08 -0.57 -2.74; N -2.73 -0.31 -0.92; Si -0.22 -1.43 2.56; Si 1.72 0.30 2.60; Si -0.45 3.16 0.78; Si 0.28 2.50 -2.14; N -1.86 -0.72 2.65"}, "hops": [{"top_eV": 3.19, "neighbours_at_the_top_Å": "N 1.98, N 2.13, N 2.24, Si 2.42, N 2.50, N 2.60", "next_site_eV": 2.81, "neighbours_there_Å": "N 2.11, N 2.14, N 2.21, N 2.37, N 2.38, Si 2.52, N 2.55", "guest_moves_Å": 5.5, "film's_largest_move_Å": 1.3, "lesser_sites_passed": 4}, {"top_eV": 3.72, "neighbours_at_the_top_Å": "N 1.98, N 2.06, N 2.18, N 2.31, N 2.33, Si 2.33, N 2.60", "next_site_eV": 1.4, "neighbours_there_Å": "N 2.16, N 2.27, N 2.29, N 2.31, N 2.46, N 2.70", "guest_moves_Å": 4.9, "film's_largest_move_Å": 0.5}], "film's_bonds_changed_at_the_end": {"broken": {"Si–N": 3}, "made": {"Si–N": 5}}, "lasting_change_in_the_film_eV": 0.33}}, "cell 2": {"search": "3 paths that a learned potential proposed, 1194 pulls (235 of them drawing together atoms of the film that had lost a bond) and 40 bands met 210 sites and 62 converged saddles, in 31,675 force calls, of which the last 3,629 gained little or nothing.", "barrier_eV": {"r²SCAN": 3.63, "r²SCAN+rVV10": 3.63, "PBEsol": 3.35, "HSE06": 3.61, "DD-PBE0": 3.61}, "r²SCAN": {"lowest_site": {"film's_bonds_changed": {"broken": {"Si–N": 4}, "made": {"Si–N": 1, "Si–Si": 1}}, "neighbours_Å": "N 1.99, N 2.14, N 2.23, N 2.25, N 2.28", "cell's_moment_μB": 0, "film's_strain_energy_eV": 5.09, "atoms_within_3.6_Å_of_the_guest_xyz": "N -0.92 0.63 1.65; N 0.75 -2.00 0.11; N 0.95 -0.41 -1.98; N 2.10 0.76 0.25; N -0.83 1.85 -1.03; Si 2.11 0.83 -1.55; N -2.00 -1.65 1.07; Si 1.63 -1.90 -1.30; Si -0.43 -2.51 1.21; Si -2.47 -0.08 1.57; Si 1.93 2.34 1.03; Si -2.61 1.64 -0.97; Si -0.25 -0.58 -3.23; Si -0.77 2.04 2.52; N 1.49 2.35 -1.97; Si 3.31 -0.62 0.61; Si -0.08 2.27 -2.59; N -1.76 -1.38 -2.63; N -3.38 0.67 0.27; N 0.23 3.17 1.38; Si -0.99 3.36 -0.05"}, "highest_top": {"distance_from_the_lowest_site_Å": 4.2, "film's_bonds_changed_since_then": {"broken": {"Si–N": 3, "Si–Si": 1}, "made": {"Si–N": 4}}, "neighbours_Å": "N 1.98, N 2.04, N 2.05, N 2.12, N 2.32", "guest's_Bader_charge_e": 1.71, "cell's_moment_μB": 0, "film's_strain_energy_eV": 6.78, "atoms_within_3.6_Å_of_the_guest_xyz": "N 1.68 0.97 0.38; N -1.05 -0.43 1.70; N -1.57 -0.94 -0.94; N -0.74 1.62 -1.16; N 0.49 -2.22 0.46; Si 0.25 -1.46 2.05; Si -2.30 -1.07 0.69; Si -1.75 0.47 -1.95; Si 0.97 2.11 -1.40; Si -0.69 -1.78 -2.22; Si 1.45 1.87 1.92; Si 3.23 0.18 -0.12; N 2.08 1.15 -2.21; N -0.81 -0.32 -3.14; Si 2.06 -2.69 0.03; N 1.74 -0.98 2.77; Si -1.18 3.25 -0.69; N 3.11 -1.54 -0.77; N 0.07 2.92 2.05"}, "hops": [{"top_eV": 1.94, "neighbours_at_the_top_Å": "N 2.01, N 2.14, N 2.23, N 2.28, N 2.62, Si 2.68", "next_site_eV": 1.8, "neighbours_there_Å": "N 2.08, N 2.09, N 2.14, N 2.33, Si 2.48, N 2.54", "guest_moves_Å": 2.0, "film's_largest_move_Å": 1.2, "lesser_sites_passed": 2}, {"top_eV": 3.63, "neighbours_at_the_top_Å": "N 1.93, N 1.95, N 2.34, N 2.37, N 2.64", "next_site_eV": 1.69, "neighbours_there_Å": "N 2.00, N 2.03, N 2.04, N 2.22", "guest_moves_Å": 3.5, "film's_largest_move_Å": 0.4}, {"top_eV": 2.38, "neighbours_at_the_top_Å": "N 2.00, N 2.10, N 2.16, N 2.48, N 2.68", "next_site_eV": 0.69, "neighbours_there_Å": "N 2.00, N 2.12, N 2.19, N 2.40, N 2.66, N 2.68", "guest_moves_Å": 2.4, "film's_largest_move_Å": 1.4}, {"top_eV": 3.63, "neighbours_at_the_top_Å": "N 1.98, N 2.04, N 2.05, N 2.12, N 2.32", "next_site_eV": 2.39, "neighbours_there_Å": "N 1.91, N 2.09, N 2.27, N 2.28, N 2.42", "guest_moves_Å": 4.9, "film's_largest_move_Å": 1.5, "lesser_sites_passed": 4}, {"top_eV": 3.23, "neighbours_at_the_top_Å": "N 1.91, N 2.19, N 2.20, N 2.26, N 2.38", "next_site_eV": 1.85, "neighbours_there_Å": "N 2.10, N 2.10, N 2.19, N 2.21, N 2.27, N 2.48, Si 2.56", "guest_moves_Å": 2.2, "film's_largest_move_Å": 1.4, "lesser_sites_passed": 2}, {"top_eV": 3.38, "neighbours_at_the_top_Å": "N 2.04, N 2.14, N 2.19, N 2.44, Si 2.44, N 2.50, N 2.56", "next_site_eV": 1.63, "neighbours_there_Å": "N 1.98, N 2.01, N 2.04, N 2.14", "guest_moves_Å": 4.5, "film's_largest_move_Å": 0.3}], "film's_bonds_changed_at_the_end": {"broken": {"Si–N": 1, "Si–Si": 1}, "made": {"Si–N": 3}}, "lasting_change_in_the_film_eV": -1.3}}, "cell 3": {"search": "15 paths that a learned potential proposed, 448 pulls (80 of them drawing together atoms of the film that had lost a bond) and 11 bands met 127 sites and 61 converged saddles, in 12,513 force calls, of which the last 7,199 gained little or nothing.", "barrier_eV": {"r²SCAN": 4.11, "r²SCAN+rVV10": 4.14, "PBEsol": 3.94, "HSE06": 4.03, "DD-PBE0": 4.04}, "r²SCAN": {"lowest_site": {"film's_bonds_changed": {"broken": {"Si–N": 3}, "made": {"Si–N": 1, "Si–Si": 1}}, "neighbours_Å": "N 2.05, N 2.15, N 2.17, N 2.37", "cell's_moment_μB": 0, "film's_strain_energy_eV": 4.42, "atoms_within_3.6_Å_of_the_guest_xyz": "N -1.99 -0.48 -0.13; N 1.65 -0.83 1.11; N -0.33 0.35 -2.11; N -0.48 0.47 2.28; Si 0.44 -1.06 2.26; Si 0.05 -1.33 -2.62; N -0.32 -2.48 1.57; N 1.66 -1.57 -2.15; Si -2.38 -1.96 -0.74; Si -3.11 0.73 -0.36; N -1.09 -2.37 -1.92; Si 0.84 1.50 -2.77; Si -2.29 0.66 2.44; N -2.83 1.61 1.13; Si 0.42 1.97 2.89; Si -1.60 1.33 -2.93"}, "highest_top": {"distance_from_the_lowest_site_Å": 8.0, "film's_bonds_changed_since_then": "none", "neighbours_Å": "N 1.91, N 1.91, N 2.10, N 2.36, Si 2.44, N 2.61", "cell's_moment_μB": 0, "film's_strain_energy_eV": 5.62, "atoms_within_3.6_Å_of_the_guest_xyz": "N 0.50 1.06 -1.50; N -0.81 0.88 1.49; N 0.06 -1.73 -1.19; Si 0.23 -0.37 -2.26; N 2.17 -0.86 0.35; Si 1.07 -2.18 0.17; Si -0.36 -0.73 2.36; N -0.10 -2.16 1.45; Si 0.33 2.38 1.33; Si -0.52 2.36 -1.61; N -1.53 -0.29 -2.67; N 2.07 2.08 1.21; N -2.20 1.94 -1.27; N -0.25 3.19 -0.07; Si 3.03 0.62 0.91; N 0.99 -0.12 3.12; Si -2.48 1.37 1.96"}, "hops": [{"top_eV": 2.66, "neighbours_at_the_top_Å": "N 1.88, N 2.17, N 2.21, N 2.30, N 2.38, Si 2.57", "next_site_eV": 1.47, "neighbours_there_Å": "N 1.89, N 2.14, N 2.27, N 2.27, N 2.38, Si 2.59", "guest_moves_Å": 2.6, "film's_largest_move_Å": 1.3, "lesser_sites_passed": 1}, {"top_eV": 3.49, "neighbours_at_the_top_Å": "N 1.89, N 2.02, Si 2.41, N 2.47", "next_site_eV": 1.02, "neighbours_there_Å": "N 2.06, N 2.22, N 2.22, N 2.38", "guest_moves_Å": 3.9, "film's_largest_move_Å": 0.3}, {"top_eV": 1.84, "neighbours_at_the_top_Å": "N 2.11, N 2.13, N 2.15, N 2.31, N 2.71", "next_site_eV": 1.68, "neighbours_there_Å": "N 2.12, N 2.12, N 2.18, N 2.27, N 2.61", "guest_moves_Å": 0.3, "film's_largest_move_Å": 0.9}, {"top_eV": 2.17, "neighbours_at_the_top_Å": "N 2.10, N 2.13, N 2.19, N 2.30, N 2.46", "next_site_eV": 1.45, "neighbours_there_Å": "N 2.11, N 2.14, N 2.19, N 2.34, N 2.40", "guest_moves_Å": 0.3, "film's_largest_move_Å": 1.1}, {"top_eV": 2.21, "neighbours_at_the_top_Å": "N 2.01, N 2.10, N 2.59", "next_site_eV": 1.94, "neighbours_there_Å": "N 2.08, N 2.16, N 2.19, N 2.30", "guest_moves_Å": 2.1, "film's_largest_move_Å": 0.2}, {"top_eV": 4.11, "neighbours_at_the_top_Å": "N 1.91, N 1.91, N 2.10, N 2.36, Si 2.44, N 2.61", "next_site_eV": 0.0, "neighbours_there_Å": "N 2.05, N 2.15, N 2.17, N 2.37", "guest_moves_Å": 5.5, "film's_largest_move_Å": 0.2}], "film's_bonds_changed_at_the_end": "none", "lasting_change_in_the_film_eV": 0.0}}, "cell 4": {"search": "14 paths that a learned potential proposed, 354 pulls (72 of them drawing together atoms of the film that had lost a bond) and 15 bands met 115 sites and 53 converged saddles, in 12,513 force calls, of which the last 7,249 gained little or nothing.", "barrier_eV": {"r²SCAN": 3.87, "r²SCAN+rVV10": 3.88, "PBEsol": 3.73, "HSE06": 3.91, "DD-PBE0": 3.91}, "r²SCAN": {"lowest_site": {"film's_bonds_changed": {"broken": {"Si–N": 2}, "made": {"Si–N": 1, "Si–Si": 1}}, "neighbours_Å": "N 2.04, N 2.12, N 2.19, N 2.26", "guest's_Bader_charge_e": 1.72, "cell's_moment_μB": 0, "film's_strain_energy_eV": 3.94, "atoms_within_3.6_Å_of_the_guest_xyz": "N 1.19 1.06 1.27; N -1.99 0.09 -0.71; N 1.44 0.92 -1.36; N 0.13 -2.04 0.95; Si 1.96 1.83 0.05; N 1.09 -1.72 -1.93; Si 0.80 -2.83 -0.56; Si 2.29 -0.45 -1.94; Si -2.22 -1.57 -1.52; Si 0.81 0.98 2.88; Si -2.98 0.94 0.55; N 0.32 -0.59 3.21; Si 1.09 -1.91 2.46; N -0.75 2.21 -2.40; Si -2.22 1.37 -2.10; Si -1.53 -2.54 1.63; N -1.20 -2.97 -1.14; Si 0.98 2.50 -2.11; N -2.55 0.55 2.20; N -2.30 2.50 0.93; N 1.34 3.27 -0.56"}, "highest_top": {"distance_from_the_lowest_site_Å": 4.6, "film's_bonds_changed_since_then": {"broken": {"Si–N": 7, "Si–Si": 1}, "made": {"Si–N": 6, "Si–Si": 1}}, "neighbours_Å": "N 2.10, N 2.15, N 2.16, N 2.17, N 2.41, N 2.42, Si 2.46, Si 2.52", "cell's_moment_μB": 0, "film's_strain_energy_eV": 5.57, "atoms_within_3.6_Å_of_the_guest_xyz": "N -0.03 0.42 -2.06; N 0.28 0.79 1.98; N -1.36 -1.50 -0.75; N 1.95 0.94 -0.15; N -0.41 2.38 0.10; N 0.51 -1.86 1.45; Si 1.01 2.01 1.00; Si -1.20 -2.00 0.95; Si 1.67 0.64 -1.87; Si -1.59 -0.39 -2.04; N -2.11 -0.75 1.75; Si 0.93 -0.69 2.66; Si -1.24 0.34 2.79; N -2.27 1.18 -2.28; Si -0.77 1.74 -2.99; N 2.45 -0.73 -2.46; N -3.00 1.69 0.87"}, "hops": [{"top_eV": 0.39, "neighbours_at_the_top_Å": "N 2.03, N 2.13, N 2.19, N 2.24", "next_site_eV": 0.11, "neighbours_there_Å": "N 2.03, N 2.13, N 2.19, N 2.23, N 2.69", "guest_moves_Å": 0.1, "film's_largest_move_Å": 0.9}, {"top_eV": 3.85, "neighbours_at_the_top_Å": "N 2.03, N 2.17, N 2.23, N 2.32, N 2.34, N 2.44, Si 2.47", "next_site_eV": 1.87, "neighbours_there_Å": "N 2.03, N 2.16, N 2.23, N 2.25, N 2.38, N 2.40, Si 2.46", "guest_moves_Å": 3.1, "film's_largest_move_Å": 1.5, "lesser_sites_passed": 2}, {"top_eV": 2.95, "neighbours_at_the_top_Å": "N 2.02, N 2.15, N 2.21, N 2.27, N 2.40, N 2.43, Si 2.46", "next_site_eV": 2.63, "neighbours_there_Å": "N 2.02, N 2.14, N 2.19, N 2.35, N 2.37, N 2.42, Si 2.45", "guest_moves_Å": 0.0, "film's_largest_move_Å": 0.5}, {"top_eV": 3.87, "neighbours_at_the_top_Å": "N 2.10, N 2.15, N 2.16, N 2.17, N 2.41, N 2.42, Si 2.46, Si 2.52", "next_site_eV": 2.48, "neighbours_there_Å": "N 1.96, N 1.98, N 2.12, N 2.43, Si 2.44, N 2.61, N 2.64", "guest_moves_Å": 3.4, "film's_largest_move_Å": 0.4}, {"top_eV": 2.97, "neighbours_at_the_top_Å": "N 1.83, N 2.04, N 2.09, N 2.70, Si 2.80", "next_site_eV": 1.18, "neighbours_there_Å": "N 2.02, N 2.08, N 2.24, N 2.34, N 2.39", "guest_moves_Å": 3.8, "film's_largest_move_Å": 0.3}, {"top_eV": 2.38, "neighbours_at_the_top_Å": "N 1.92, N 2.03, N 2.19, N 2.40", "next_site_eV": 2.15, "neighbours_there_Å": "N 1.92, N 2.08, N 2.20, N 2.30, N 2.33, N 2.48", "guest_moves_Å": 2.8, "film's_largest_move_Å": 0.3}], "film's_bonds_changed_at_the_end": {"broken": {"Si–N": 8, "Si–Si": 1}, "made": {"Si–N": 6, "Si–Si": 1}}, "lasting_change_in_the_film_eV": 0.0}}}, "doubts": ["Some of these results are doubtful; see the notes after them."], "notes_on_the_results": {"doubts": ["At the lowest site in cell 1, the guest binds to or undoes a flaw of the cell's own (N with 2 bonds, N with 4 bonds, Si with 5 bonds), which may hold some of the charge, and may be rarer in a real film.", "At the lowest site in cell 2, the guest binds to or undoes a flaw of the cell's own (N with 4 bonds, Si with 5 bonds), which may hold some of the charge, and may be rarer in a real film.", "In the single step over the highest top in cell 2, one of the film's atoms moves 1.3 Å, and the guest only 0.4 Å. That may be what frees the guest, or a lower chain may avoid it.", "At the lowest site in cell 3, the guest binds to or undoes a flaw of the cell's own (N with 2 bonds, N with 4 bonds), which may hold some of the charge, and may be rarer in a real film.", "At the lowest site in cell 4, the guest binds to or undoes a flaw of the cell's own (N with 2 bonds, N with 4 bonds), which may hold some of the charge, and may be rarer in a real film."]}, "run_times": ["further relaxations at one charge, in r²SCAN at the searches' cutoff, in our DFT code, 4 runs (113 atoms): 516 to 777 s each on 8 vCPUs (AMD EPYC).", "a stretch of the search for hops, in r²SCAN at the searches' cutoff, in our DFT code, 16 runs (113 atoms): 2,601 to 7,505 s each on 8 vCPUs (AMD EPYC, Intel Xeon).", "searches for saddles and their ends with a learned potential, and not DFT, 10 runs (113 atoms): 206 to 702 s each on one shared H100.", "saddles from proposed paths, in r²SCAN at the searches' cutoff, in our DFT code, 4 runs (113 atoms): 1,522 to 6,495 s each on 8 vCPUs (AMD EPYC).", "bands that could complete a lower chain, in r²SCAN at the searches' cutoff, in our DFT code, 4 runs (113 atoms): 42 to 48 s each on one H100.", "relaxations of the film with the guest taken out, in r²SCAN at the searches' cutoff, in our DFT code, 5 runs (112 atoms): 140 to 332 s each on 4 vCPUs (AMD EPYC, AMD EPYC 9755).", "a stretch of the search for hops, in r²SCAN at the searches' cutoff, in our DFT code, 4 runs (113 atoms): 285 to 1,001 s each on one H100.", "saddles from proposed paths, in r²SCAN at the searches' cutoff, in our DFT code (113 atoms): 237 s on one H100.", "single points in r²SCAN, with the search for lower states, in our DFT code, 14 runs (112 to 113 atoms): 41 to 554 s each on 8 vCPUs (AMD EPYC, AMD EPYC 9755).", "single points in r²SCAN, then r²SCAN+rVV10, then PBEsol, with the search for lower states, in our DFT code, 10 runs (113 atoms): 50 to 178 s each on 8 vCPUs (AMD EPYC, AMD EPYC 9755, Intel Xeon).", "single points in HSE06, then DD-PBE0, with the search for lower states, in our DFT code, 5 runs (113 atoms): 13 to 21 s each on one H100.", "a stretch of the search for hops, in r²SCAN at the searches' cutoff, in our DFT code, 2 runs (113 atoms): 6,867 to 7,388 s each on 16 vCPUs (Intel Xeon).", "single points in HSE06, then DD-PBE0, with the search for lower states, in our DFT code, 5 runs (113 atoms): 12 to 19 s each on one H200."]}